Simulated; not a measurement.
{"formula": "Y4Mg3Zn", "space_group": "P4/mmm", "property": "electric field gradients and quadrupole couplings", "method": {"name": "r²SCAN", "program": "dft", "known_error": "In our tests on 74 crystals, none a known magnet or with a U, 83 quadrupole couplings lay typically 10% from the measured ones, but small ones can be far off, and in four salts with nearly degenerate d orbitals Fe's Mössbauer splittings were mostly 1.6 to 3 times too large."}, "notes": ["The gradients are for atoms at rest. Vzz is the tensor's principal value of largest size. A coupling is the size of eQVzz/h, for the isotope's tabulated quadrupole moment Q (Stone, IAEA, INDC(NDS)-0833, 2021). A site's number counts its element's sites in the structure's order.", "The gradients are those of the magnetic state, whose order, uneven filling of the orbitals or slight distortion can give a site a gradient or an asymmetry that the structure's symmetry forbids. Where it makes a site's atoms differ, the largest is given. An NQR line leaves out the hyperfine field of that order, which would split it."], "caution": "Some of these results are doubtful; see the notes after them.", "values": {"sites": {"Y1": {"Vzz_1e21_V_per_m2": -0.7, "asymmetry": 0.0}, "Y2": {"Vzz_1e21_V_per_m2": 1.07, "asymmetry": 0.0}, "Mg1": {"Vzz_1e21_V_per_m2": -0.12, "asymmetry": 0.0, "isotope": "25Mg", "quadrupole_coupling_size_MHz": 0.594, "highest_NQR_line_MHz": 0.178}, "Mg2": {"Vzz_1e21_V_per_m2": 0.08, "asymmetry": 0.0, "isotope": "25Mg", "quadrupole_coupling_size_MHz": 0.381, "highest_NQR_line_MHz": 0.114}, "Zn": {"Vzz_1e21_V_per_m2": -0.68, "asymmetry": 0.0, "Vzz_axis": "along c", "isotope": "67Zn", "quadrupole_coupling_size_MHz": 2.0, "highest_NQR_line_MHz": 0.601}}}, "structure": {"cell": {"a": 3.707, "c": 15.368}, "sites": [["Y", "2g", 0, 0, 0.1304], ["Y", "2g", 0, 0, 0.3901], ["Mg", "1c", 0.5, 0.5, 0], ["Mg", "2h", 0.5, 0.5, 0.2577], ["Zn", "1d", 0.5, 0.5, 0.5]], "relaxed_in": "r²SCAN", "starting_structure": "a calculated one from the Alexandria database"}, "ground_state": {"method": "r²SCAN", "program": "dft", "energy_above_hull_meV_per_atom": 5, "magnetic_order": "ferromagnetic", "kind_of_order_is_decided_in_this_method": false}, "notes_on_the_results": {"notes": ["At Y1, Y2, Mg1 and Mg2, a coarser mesh of k-points may change the gradient by up to a quarter, or by 0.04 × 10²¹ V/m² where it is small.", "The remaining notes are on the crystal's structure and ground state.", "The magnetic order is undecided, since a rougher run with opposed spins, which are slight within the atomic spheres, ended near or below parallel spins and wasn't followed up. DFT often gives a metal weak moments that the real one lacks, so this one's may not be real."]}, "run_times": {"this_property": ["r²SCAN single point with electric field gradients, 2 runs (8 atoms, spin-polarised): 4.1 min (864 k-points) and 7.5 min (1,936 k-points) on 16 vCPUs (AMD EPYC)."]}}